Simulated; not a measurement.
{"formula": "YbFe4Al8", "space_group": "I4/mmm", "property": "Raman spectrum", "method": {"name": "harmonic modes at Γ, from force constants by displacements in r²SCAN", "program": "The DFT code, with our own scripts for the modes and their symmetries", "known_error": "In our tests on 8 metals, half of 23 measured Raman lines were met within 2.1%, but three were 13 to 15% off."}, "notes": ["The lines' areas aren't calculated.", "Scattering by magnons is left out.", "The k-points can move a metal's low modes far: in our tests a denser mesh raised one by half in one metal, and made a large imaginary one real in another.", "The values leave out spin–orbit coupling.", "The remaining notes are on the crystal's structure and ground state.", "r²SCAN binds trivalent Yb too weakly, by about 0.6 eV for each Yb atom beyond its usual error, and divalent YbCl₂ by 0.4, in our tests against measurement. It also puts Yb's filled 4f levels too high, which narrows the gap of a compound of divalent Yb or closes it.", "r²SCAN can give a metal moments that are too large, or that the real one lacks, and can choose the wrong order."], "caution": "Some of these results are doubtful; see the notes after them.", "structure": {"cell": {"a": 8.706, "c": 4.998}, "sites": [["Yb", "2a", 0, 0, 0], ["Fe", "8f", 0.25, 0.25, 0.25], ["Al", "8i", 0.3394, 0, 0], ["Al", "8j", 0.277, 0.5, 0]], "relaxed_in": "r²SCAN", "starting_structure": "a calculated one from the Materials Project"}, "values": {"lines_allowed_by_symmetry": 8, "strongest_line_cm-1": null, "strongest_line_percent_of_area": null, "strongest_line_efficiency_1e-9_per_cm_per_sr": null, "total_efficiency_1e-9_per_cm_per_sr": null, "lines": [{"frequency_cm-1": 178, "symmetry": "Eg", "kinetic_energy_and_motion": "Al 100%"}, {"frequency_cm-1": 198, "symmetry": "B1g", "kinetic_energy_and_motion": "Al 100%"}, {"frequency_cm-1": 255, "symmetry": "B2g", "kinetic_energy_and_motion": "Al 100%"}, {"frequency_cm-1": 266, "symmetry": "A1g", "kinetic_energy_and_motion": "Al 100%"}, {"frequency_cm-1": 303, "symmetry": "B1g", "kinetic_energy_and_motion": "Al 100%"}, {"frequency_cm-1": 306, "symmetry": "A1g", "kinetic_energy_and_motion": "Al 100%"}, {"frequency_cm-1": 347, "symmetry": "Eg", "kinetic_energy_and_motion": "Al 100%"}, {"frequency_cm-1": 352, "symmetry": "B2g", "kinetic_energy_and_motion": "Al 100%"}], "optical_modes_by_where_symmetry_allows_them": {"Raman": "2A1g + 2B1g + 2B2g + 2Eg", "infrared": "4A2u + 7Eu", "neither Raman nor infrared": "A1u + 2A2g + 2B1u + 3B2u"}}, "ground_state": {"method": "r²SCAN", "program": "dft", "energy_above_hull_meV_per_atom": 0, "magnetic_order": "ferromagnetic"}, "notes_on_the_results": {"notes": ["In r²SCAN the crystal has no gap, so any laser would be in resonance.", "Its stability wasn't tested further by a spectrum from frozen waves.", "The remaining notes are on the crystal's structure and ground state.", "Spin–orbit coupling takes the ground state's density of states at the Fermi level from 0.54 to 0.68 per eV per atom."]}, "run_times": {"this_property": ["r²SCAN finite-difference Γ-point phonons with their ground state (13 atoms, 500 k-points, spin-polarised): 18 min on 16 vCPUs (Intel Xeon)."]}}